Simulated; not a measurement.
{"formula": "Mn5Pd6Zn", "space_group": "Immm", "property": "altermagnetism and spin splitting", "method": {"name": "r²SCAN", "program": "dft", "known_error": "Its classing of a given order agreed with a second analysis for all 137 antiferromagnets in our tests, so it is as sure as the calculated order and structure."}, "notes": ["The remaining notes are on the crystal's structure and ground state.", "r²SCAN can give a metal moments that are too large, or that the real one lacks, and can choose the wrong order.", "r²SCAN's large moments on Mn made several metals' volumes over 5% too large in our tests."], "values": {"is_altermagnet": false, "largest_spin_moment_within_a_sphere_μB": 4.13}, "structure": {"cell": {"a": 4.046, "b": 7.132, "c": 12.141}, "sites": [["Mn", "2a", 0, 0, 0], ["Mn", "4i", 0, 0, 0.3291], ["Mn", "4j", 0.5, 0, 0.164], ["Pd", "4h", 0, 0.2433, 0.5], ["Pd", "8l", 0, 0.2535, 0.1661], ["Zn", "2d", 0.5, 0, 0.5]], "relaxed_in": "r²SCAN", "starting_structure": "a calculated one from the Alexandria database"}, "ground_state": {"method": "r²SCAN", "program": "dft", "energy_above_hull_meV_per_atom": 5, "magnetic_order": "antiferromagnetic"}, "notes_on_the_results": {"notes": ["In the calculated order, spins are opposed in all of the Mn1–Mn3 pairs at 2.84 Å and in all of the Mn2–Mn3 pairs at 2.85 Å. An element's sites are numbered as they come in the structure. The real crystal's pattern can be another.", "It isn't an altermagnet, since a translation takes one spin's atoms to the other's, which makes the two spins' bands the same at every k-point. None of the orders that were searched is one."]}}